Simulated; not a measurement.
{"formula": "YBS3", "space_group": "P2_1/c", "property": "Seebeck coefficient against doping and temperature", "of": {"carriers": "electrons"}, "method": {"name": "Boltzmann equation at a constant relaxation time, on HSE06's bands with spin–orbit coupling, as our own script fitted them to its levels and r²SCAN's", "program": "The DFT code and BoltzTraP2 26.3.1", "known_error": "In our only tests with gaps over 1 eV in r²SCAN, on three oxides and TiCoSb, whose gaps reach 2.2 eV, it fell short of all 14 measured coefficients, typically by a third. Our checks add no k-points between the lines that a note describes, so a value can occasionally be off by several times what they show, above all where many bands cross near an edge, as in a supercell."}, "notes": ["Each mass is that of one parabolic band with as many electrons and the same conductivity or Seebeck coefficient.", "The values without an axis are for grains of all orientations side by side. In so low a symmetry the axes are the conductivity's principal ones, which are found anew at each doping and temperature.", "While one sign of carrier conducts, the coefficient depends on how the relaxation time changes with energy, and not on its length. The second set of values has scattering in proportion to the density of states, which in doped crystals missed measurements by more, nearly always falling short, and sometimes had the wrong sign.", "Doping only moves the Fermi level in the static crystal's bands, which is crude at 10²¹ per cm³. Phonon drag and polarons are left out, and whether the crystal can be so doped or so heated isn't calculated.", "The remaining notes are on the crystal's structure and ground state.", "The gap in r²SCAN is typically 20 to 30% too narrow, by our tests."], "structure": {"cell": {"a": 6.262, "b": 7.133, "c": 10.463, "beta": 124.07}, "sites": [["Y", "4e", 0.2028, 0.1282, 0.2474], ["B", "4e", 0.1972, 0.6521, 0.0936], ["S", "4e", 0.0617, 0.1973, 0.9321], ["S", "4e", 0.2756, 0.6855, 0.9523], ["S", "4e", 0.3843, 0.0041, 0.7551]], "relaxed_in": "r²SCAN", "starting_structure": "a calculated one from the Alexandria database"}, "values": {"net_doping_per_cm3": [1e+18, 1e+19, 1e+20, 1e+21], "seebeck_coefficient_microvolt_per_K": {"300 K": [-545, -349, -174, -75], "600 K": [-669, -472, -281, -118], "900 K": [-724, -526, -330, -143]}, "seebeck_coefficient_with_scattering_by_density_of_states_microvolt_per_K": {"300 K": [-473, -276, -95, -24], "600 K": [-576, -379, -188, -51], "900 K": [-644, -446, -251, -84]}, "seebeck_coefficient_by_axis_microvolt_per_K": {"best conducting": {"300 K": [-536, -340, -163, -77], "600 K": [-659, -462, -278, -121], "900 K": [-731, -533, -337, -148]}, "second": {"300 K": [-563, -368, -194, -60], "600 K": [-677, -479, -279, -103], "900 K": [-710, -511, -315, -129]}, "third": {"300 K": [-537, -341, -168, -94], "600 K": [-676, -478, -289, -132], "900 K": [-734, -536, -340, -153]}}, "conductivity_over_relaxation_time_1e18_per_ohm_m_s": {"300 K": [0.03, 0.29, 2.7, 18], "600 K": [0.021, 0.21, 2.0, 16], "900 K": [0.016, 0.16, 1.6, 13]}, "conductivity_over_relaxation_time_by_axis_1e18_per_ohm_m_s": {"best conducting": {"300 K": [0.042, 0.42, 3.7, 25], "600 K": [0.027, 0.27, 2.6, 21], "900 K": [0.021, 0.21, 2.0, 18]}, "second": {"300 K": [0.029, 0.29, 2.8, 17], "600 K": [0.024, 0.24, 2.3, 15], "900 K": [0.018, 0.18, 1.7, 13]}, "third": {"300 K": [0.018, 0.18, 1.6, 11], "600 K": [0.013, 0.13, 1.2, 9.9], "900 K": [0.01, 0.1, 0.98, 8.5]}}, "fermi_level_above_the_conduction_band_bottom_eV": {"300 K": [-0.1, -0.04, 0.04, 0.16], "600 K": [-0.27, -0.15, -0.03, 0.13], "900 K": [-0.47, -0.29, -0.11, 0.1]}, "conductivity_mass_in_electron_masses": {"300 K": [0.95, 0.96, 1.0, 1.6], "600 K": [1.3, 1.3, 1.4, 1.8], "900 K": [1.8, 1.8, 1.8, 2.2]}, "seebeck_mass_in_electron_masses": {"300 K": [1.5, 1.5, 1.7, 2.6], "600 K": [2.0, 2.0, 2.0, 2.2], "900 K": [2.0, 2.0, 2.0, 1.9]}, "highest_power_factor_over_relaxation_time_1e10_W_per_m_K2_s": {"300 K": 11, "600 K": 23, "900 K": 28}, "doping_at_that_power_factor_per_cm3": {"300 K": 6e+20, "600 K": 5e+20, "900 K": 6e+20}, "seebeck_coefficient_at_that_power_factor_microvolt_per_K": {"300 K": -94, "600 K": -158, "900 K": -180}, "with_a_coefficient_of_at_least_100_microvolt_per_K": {"highest_power_factor_over_relaxation_time_1e10_W_per_m_K2_s": {"300 K": 11}, "doping_at_that_power_factor_per_cm3": {"300 K": 5e+20}, "seebeck_coefficient_at_that_power_factor_microvolt_per_K": {"300 K": -101}}, "gap_of_these_bands_eV": 2.86}, "ground_state": {"method": "r²SCAN", "program": "dft", "energy_above_hull_meV_per_atom": 28, "magnetic_order": "none"}, "notes_on_the_results": {"notes": ["The bands are r²SCAN's, corrected by a fit to HSE06's own levels at 36 k-points. Near the edges the fit misses a point that is left out of it by about 2 meV, on average.", "The bands have a gap of 2.86 eV, against a gap of 2.27 eV in r²SCAN with spin–orbit coupling.", "Within 0.3 eV of their bottom, the conduction bands have minima at the zone-boundary point k = (0.5, 0.5, 0) (one valley, shared by 2 bands). Here k is in the reciprocal axes of the conventional cell. Valleys with a barrier of under 15 meV between them count as one. Where two bands cross, the interpolation can make the crossing look like a valley.", "The sums count the calculated bands' states within 1.2 eV of the band edges, with BoltzTraP2's limit on the Fermi function's argument (fd._FD_XMAX) set to 60. For the second set, our script finds the mean squared velocity at each energy in bins of 0.005 meV, on up to eight randomly shifted k-meshes.", "BoltzTraP2 interpolated the bands from 556 k-points that symmetry leaves distinct, and misses further points near the edges by about 1 meV. The crystal's lattice planes lie up to 8.7 Å apart, so each k-point near a band edge was put on a line of 16 across the zone, at right angles to those planes. As a check, the sums were repeated with lines of half as many, and with a Fourier series that is smoother from one line to the next, each time with other random shifts. That changes the given tables of Seebeck coefficients and conductivities by 1% or less, with a coefficient's size taken as at least 86 μV/K and at most 500.", "The highest power factor is sought among the dopings of 10¹⁷ to 10²¹ per cm³ that give the coefficient the carriers' own sign, and leave the Fermi level within 0.5 eV of the gap. At 300 K its coefficient is under 100 μV/K in size, so the carriers' own conduction of heat would leave a poor thermoelectric."]}, "run_times": {"this_property": ["r²SCAN+SOC single point with band energies, 5 runs (20 atoms, 24 k-points): from 11 s (bands at 5 k-points) to 71 s (bands at 109 k-points) on 16 vCPUs (AMD EPYC), summing to 3.1 min.", "Gaussian-process model of a hybrid's correction to the bands, 3 runs: 1 to 2 s each on 4 vCPUs (AMD EPYC), summing to 5 s.", "HSE06+SOC single point with band energies, 2 runs (20 atoms, 12 k-points, light settings): 2.4 min (bands at 12 k-points) and 2.9 min (bands at 18 k-points) on 16 vCPUs (AMD EPYC).", "r²SCAN+SOC single point with band energies, 4 runs (20 atoms, 24 k-points, bands at 85 k-points): 37 to 96 s each on 16 vCPUs (Intel Xeon), summing to 4.1 min.", "BoltzTraP2, band interpolation and Boltzmann transport, 3 runs (20 atoms, 14 bands): from 15 s (300 irreducible k-points) to 20 s (556 irreducible k-points) on 4 vCPUs (Intel Xeon), summing to 52 s.", "BoltzTraP2, band interpolation and search for valleys (20 atoms, 14 bands, 222 irreducible k-points): 3 s on 4 vCPUs (Intel Xeon).", "Together these used 3.4 vCPU-hours."]}}